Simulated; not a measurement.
{"formula": "W6Fe7", "space_group": "R-3m", "property": "surface energy and work function", "of": {"face": "(0 1 -1 2)", "termination": "W2Fe2, with Fe at 0.54 Å beneath it as cut"}, "method": {"name": "r²SCAN on a slab", "program": "dft", "known_error": "In our r²SCAN tests on four faces of Fe and Ni, work functions were 0.25 to 1.0 eV too low, and Fe's mean surface energy matched measurement; other magnets' are untested."}, "notes": ["The slab was started in the crystal's magnetic order, and no other was tried at the face.", "The surface stress is rough: in our test on one face of a metal, it went from 0.8 to 1.9 N/m with the mesh and the thickness.", "The moments are sizes, for each element's outermost atoms, however deep those lie. Each is within a sphere whose radius is about 0.4 of its atom's shortest bond, so a change in that bond at the face changes the value by that alone.", "The cut breaks 36.7 W–Fe (2.63 to 2.87 Å), 18.3 W–W (2.76 to 3.04 Å) and 9.2 Fe–Fe (2.37 Å) bonds per nm², for the two new faces together.", "The slab is bare and stoichiometric. A learned potential (PET-OMat) chose its cut and starting positions, from which r²SCAN relaxed it. A reconstruction may have been missed, and no other thickness was tried.", "The values leave out spin–orbit coupling.", "The remaining notes are on the crystal's structure and ground state.", "r²SCAN puts the magnetic metals Cr, Fe and Co too low in energy beside many of their compounds, so one that has been made can seem unstable, most of all where that element is among its competing phases.", "r²SCAN can give a metal moments that are too large, or that the real one lacks, and can choose the wrong order."], "structure": {"cell": {"a": 4.777, "c": 26.122}, "sites": [["W", "6c", 0, 0, 0.1679], ["W", "6c", 0, 0, 0.3487], ["W", "6c", 0, 0, 0.4521], ["Fe", "3a", 0, 0, 0], ["Fe", "18h", 0.1656, 0.8344, 0.7429]], "relaxed_in": "r²SCAN", "starting_structure": "a calculated one from the Materials Project", "slab": {"atoms": 78, "thickness_A": 11.8, "surface_cell": {"a": 4.78, "b": 18.27, "gamma": 90.0}}}, "values": {"surface_energy_J_per_m2": 3.0, "work_function_eV": 4.54, "tensile_surface_stress_averaged_over_directions_N_per_m": 1.8, "outer_atoms_move_out_from_slab_middle_A": {"W": -0.28, "Fe": 0.1}, "moment_within_spheres_of_topmost_atoms_μB": {"Fe": 2.93}, "their_moment_within_spheres_in_the_crystal_μB": {"Fe": 2.25}}, "ground_state": {"method": "r²SCAN", "program": "dft", "energy_above_hull_meV_per_atom": 129, "magnetic_order": "antiferromagnetic"}, "notes_on_the_results": {"notes": ["Another cut of this face gives 3.17 J/m²."]}, "run_times": {"this_property": ["The learned potential PET-OMat, first guess at the structure, which DFT may not use (26 atoms): 9 s on 4 vCPUs (Intel Xeon).", "The learned potential PET-OMat, screening and relaxations of candidate slabs, 3 runs (at most 96 atoms): from 67 s (1 face) to 3.5 min (6 faces) on 16 vCPUs, summing to 6.0 min.", "r²SCAN relaxation in a fixed cell (26 atoms, 64 k-points, spin-polarised, cell with vacuum, 6 steps): 2.5 min on 4 vCPUs (Intel Xeon 6975P-C).", "r²SCAN relaxation in a fixed cell (78 atoms, 24 k-points, spin-polarised, cell with vacuum, 6 steps): 12 s on one H100 GPU.", "r²SCAN relaxation in a fixed cell, 4 runs (78 atoms, spin-polarised, cell with vacuum): from 5.2 min (16 k-points, 6 steps) to 13 min (24 k-points, 6 steps) on 16 vCPUs, summing to 38 min.", "r²SCAN single point, 2 runs (26 atoms, spin-polarised): 3.0 min (144 k-points, cell with vacuum) and 3.9 min (576 k-points) on 4 vCPUs (Intel Xeon 6975P-C).", "r²SCAN single point, 5 runs (78 atoms, spin-polarised, cell with vacuum): from 3.5 min (36 k-points) to 16 min (48 k-points) on 16 vCPUs, summing to 48 min.", "r²SCAN single point, 2 runs (26 atoms, spin-polarised): 8 s (612 k-points) and 9 s (768 k-points) on one H100 GPU.", "Together these used 25 vCPU-hours and 29 s of an H100.", "These runs were for 6 cuts of its faces together."]}}